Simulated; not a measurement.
{"formula": "Co3B7O13Br", "space_group": "F222", "property": "surface energy and band edges", "of": {"face": "(1 0 1)", "terminations": ["O, with BO at 0.38 Å beneath it as cut", "2 O, with CoB3OBr at 0.69 Å beneath it as cut"]}, "method": {"name": "r²SCAN+U (U = 2.3 eV on Co) on a slab", "program": "dft"}, "notes": ["The slab's two sides differ, so its energy and stress are their means, and any pair of numbers is in the order of the terminations.", "The slab is bare and stoichiometric. A learned potential (PET-OMat) chose its cut and starting positions, from which r²SCAN+U relaxed it, with its middle held.", "The remaining notes are on the crystal's structure and ground state.", "In our tests on oxides, the gap in r²SCAN with a U missed measured ones by 0.5 eV on average, and was about as often too wide as too narrow.", "r²SCAN+U can choose the wrong magnetic order, or give one to a crystal that really has none.", "With a U, an order of the d orbitals can distort a crystal far more than it really does."], "caution": "Some of these results are doubtful; see the notes after them.", "values": {"mean_surface_energy_J_per_m2": null, "ionisation_energy_eV": null, "electron_affinity_eV": null}, "structure": {"cell": {"a": 12.067, "b": 12.085, "c": 12.095}, "sites": [["Co", "8e", 0.2411, 0, 0], ["Co", "8f", 0, 0.2646, 0], ["Co", "8g", 0, 0, 0.242], ["B", "8h", 0.25, 0.25, 0.0002], ["B", "8i", 0.25, 0.5004, 0.25], ["B", "8j", 0.0003, 0.25, 0.25], ["B", "16k", 0.17, 0.1693, 0.33], ["B", "16k", 0.1695, 0.1704, 0.8304], ["O", "4c", 0.25, 0.25, 0.25], ["O", "4d", 0.25, 0.25, 0.75], ["O", "16k", 0.0697, 0.1532, 0.7694], ["O", "16k", 0.0702, 0.2304, 0.3469], ["O", "16k", 0.1528, 0.0695, 0.269], ["O", "16k", 0.1525, 0.2311, 0.9304], ["O", "16k", 0.2304, 0.0702, 0.847], ["O", "16k", 0.2309, 0.1525, 0.4301], ["Br", "4a", 0, 0, 0], ["Br", "4b", 0, 0, 0.5]], "relaxed_in": "r²SCAN+U (U = 2.3 eV on Co)", "starting_structure": "a calculated one from the Materials Cloud three-dimensional crystals database, as copied in the data set Massive Atomic Diversity", "slab": {"atoms": 240, "thickness_A": 21.4, "surface_cell": {"a": 8.54, "b": 12.09, "gamma": 90.0}}}, "ground_state": {"method": "r²SCAN+U", "program": "dft", "energy_above_hull_meV_per_atom": 9, "magnetic_order": "antiferromagnetic"}, "notes_on_the_results": {"notes": ["More than 3.5 Å below the face, neighbouring atoms move 0.5 Å against each other as the slab relaxes, so it may no longer be a piece of this crystal. So its figures are unreliable, and none is given as a value.", "The cut breaks 7.7 B–O (1.43 to 1.68 Å), 3.9 Co–Br (2.91 to 3.12 Å) and 3.9 Co–O (2.04 to 2.06 Å) bonds per nm², for the two new faces together.", "In the slab's middle, the orbitals that have a U started from the crystal's own filling. Near its faces they went on from a thinner slab's, which had started from that too. The free atoms were slightly shaken. Some or all of the outer Co ions ended in another filling than the crystal's. The outer ions' other fillings weren't searched, and one may lie lower.", "The remaining notes are on the crystal's structure and ground state.", "The crystal's relaxation began in space group F-43c with 48 atoms in the primitive cell, and didn't keep that symmetry.", "The crystal lies 9 meV per atom above another structure of this formula, in space group Pca2_1."], "on_the_method": {"known_error": "None applies, since it gives no value."}}, "run_times": {"this_property": ["The learned potential PET-OMat, first guess at the structure, which DFT may not use (48 atoms): 19 s on 4 vCPUs (AMD EPYC).", "The learned potential PET-OMat, screening and relaxations of candidate slabs, 8 runs: from 7 s (at most 96 atoms) to 18 min (at most 200 atoms, 8 faces) on 16 vCPUs, summing to 51 min.", "r²SCAN+U relaxation in a fixed cell, 9 runs (spin-polarised): from 3.6 min (96 atoms, 4 k-points, cell with vacuum, 9 steps) to 27 min (240 atoms, 4 k-points, cell with vacuum, 11 steps) on 16 vCPUs, summing to 97 min.", "r²SCAN+U single point, 17 runs (spin-polarised): from 48 s (48 atoms, 36 k-points) to 47 min (144 atoms, 49 k-points, cell with vacuum) on 16 vCPUs, summing to 2.7 h.", "r²SCAN+U single point, 2 runs (144 atoms, 49 k-points, spin-polarised, cell with vacuum): 30 to 48 min each on 32 vCPUs.", "r²SCAN+U single point with band energies, 3 runs (spin-polarised): from 25 s (48 atoms, 16 k-points, bands at 1 k-point) to 25 min (240 atoms, 6 k-points, bands at 17 k-points, cell with vacuum) on 16 vCPUs, summing to 40 min.", "HSE06 single point with band energies (48 atoms, 16 k-points, bands at 2 k-points, spin-polarised): 3.4 min on 16 vCPUs (AMD EPYC).", "Together these used 136 vCPU-hours.", "These runs were for 6 cuts of its faces together."]}}